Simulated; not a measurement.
{"property": "migration barrier of a dopant or an impurity", "host": "HfO2", "host_structure": "polar orthorhombic", "guest": "Ni", "defect": "interstitial Ni", "charge": 0, "unpaired_electrons": 0, "choice_of_charge": "A rough first look in r²SCAN tried the charges +2, +1 and 0. This one was taken as the lowest of those over part of the gap. It needn't be the stable one at a given Fermi level.", "definition": "The highest point of the lowest path that was found on which the guest can travel without end in at least one direction, counted from the defect's lowest form (a form is a relaxed local minimum), at a fixed charge and spin. As for diffusion in equilibrium, the path needn't pass through that form, though a guest that starts there has to get out of it first. The guest may take a host atom's site while that atom stays beside it (within 3.3 Å for the lowest form, unless the path has a lower one, and about 4.7 Å on the way, or 0.3 Å more in the larger cell). It leaves out the energy to form the defect, and any trapping at others.", "method": "Plane-wave PAW DFT in our DFT code, on the host's r²SCAN lattice, with the supercell fixed and all atoms free. Forms were relaxed from many starts and joined by climbing-image elastic bands, in r²SCAN at 420 eV, in 96 sites with one mean-value k-point. The search then went on from its low forms and hops in 288 sites with the Γ point. In all it took 88 relaxations and 38 bands in r²SCAN. r²SCAN's barrier is from single points on the deciding structures, at 520 eV with one mean-value k-point. HSE06's adds to each of those the change from r²SCAN to HSE06 in the 96-site cell, where both relaxed the forms and the bands. HSE06 had no search of its own. The barrier has no spin polarisation. Single points at 420 eV, with the searches' k-points, then tested the lowest form and the highest saddle against r²SCAN's triplet and, if that lay under 2.5 eV above, against a start with opposite spins. Warnings about magnetism can come from those. There is no zero-point, thermal, spin–orbit or added dispersion term.", "known_errors": "Against measured barriers of interstitials, r²SCAN missed 13 in covalent semiconductors, mostly silicon, by 0.11 eV on average (at worst 0.75 too low); 5 of H, Li and He in TiO₂, SnO₂ and In₂O₃ by 0.42 eV on average (at worst 1.15 too low); and 10 loosely measured ones, most in nitrides, by 0.43 eV on average (at worst 1.15 too low). HSE06 did about as well. None was of a halogen or in HfO₂, ZrO₂ or Al₂O₃, and a measured barrier can include trapping or be along a harder direction. The search can miss a lower form or path. A second one, with other random starts and twice the effort, moved 3 of 97 barriers by over 0.1 eV. VASP, on the same structures, came within 0.02 eV of 18 r²SCAN barriers of closed-shell defects in hosts with a gap, on average, and 0.11 at worst.", "migration_barrier_eV": {"r2SCAN": 0.94, "HSE06": 0.93}, "r2SCAN_barrier_is_for_travel": "along [0 0 1]", "directions": {"about": "These are r²SCAN's as relaxed, and those by extent count from form A. Directions and planes are in the conventional cell, and stand for their equivalents, which together may span more dimensions than one path does. All but the lowest had a lighter search, and so are upper bounds.", "r2SCAN_barriers_by_extent_of_travel_eV": {"along [0 0 1]": 0.93, "within the (0 1 0) plane": 1.34, "in all three dimensions": 2.32}}, "path": {"about": "Structures and energies here are r²SCAN's as relaxed, before the final single points, and energies count from form A. A letter stands for all of a form's copies by symmetry, and a hop may be taken either way. Up to five of the lowest forms are listed, with those on the path. Other atoms than those named may lie well off their sites.", "forms": {"A": {"r2SCAN_energy_eV": 0.0, "is": "Ni between the sites. Nearest to the guest are 4 O at 1.83 to 2.23 Å."}, "B": {"r2SCAN_energy_eV": 1.02, "is": "Ni between the sites. Nearest to the guest are 3 O at 1.79 to 2.09 Å."}, "C": {"r2SCAN_energy_eV": 1.28, "is": "Ni between the sites. Nearest to the guest are 4 O at 1.88 to 2.09 Å and 1 Hf at 2.24 Å."}}, "hops": [{"hop": 1, "between": ["A", "A"], "largest_moves": "Ni by 3.1 Å", "r2SCAN_energies_along_it_eV": [0.0, 0.25, 0.55, 0.74, 0.93, 0.59, 0.16, 0.0], "is_the_highest": true}], "a_sequence_of_hops_that_repeats": [1], "at_the_highest_saddle": "Nearest to the guest are 2 O at 1.82 to 1.86 Å and 1 O at 2.21 Å."}, "r2SCAN_as_relaxed_by_sites_in_the_supercell_eV": {"96": 0.93, "288": 0.93, "96, for the larger cell's form and saddle": 0.92}, "structures": {"about": "The cells are the host's r²SCAN ones. The atoms are those within 4.5 Å of the guest, in Å from it, as r²SCAN relaxed them. The saddle needn't lie beside the lowest form.", "space_group": "Pca2_1 (29)", "conventional_cell_ang": [[5.246, 0.0, 0.0], [0.0, 5.03, 0.0], [0.0, 0.0, 5.059]], "supercell_ang": [[10.493, 0.0, 10.118], [10.493, 0.0, -10.118], [0.0, 15.091, -10.118]], "lowest_form": ["Ni 0.00 0.00 0.00", "O 1.24 0.90 -1.00", "O -0.98 -1.20 1.11", "O -0.83 -1.27 -1.46", "O -1.50 1.45 -0.79", "O -0.24 1.57 1.88", "Hf 0.66 -0.24 2.43", "Hf -2.51 -0.25 -0.13", "Hf 0.27 2.55 -0.07", "Hf 0.28 -2.63 -0.12", "O 1.74 -1.75 1.19", "O 1.83 -1.60 -1.41", "Hf 0.61 -0.28 -2.73", "Hf 2.87 -0.27 -0.10", "O 2.40 0.73 1.72", "O -2.91 0.74 1.70", "O -0.29 1.42 -3.38", "O -0.79 -1.22 3.66", "O -0.27 -3.59 1.70", "O -1.49 -3.60 -0.84", "O 1.67 3.43 1.16", "Hf -2.03 2.44 2.43", "Hf -2.02 -2.59 2.41", "O -3.47 -1.65 -1.40", "O 3.77 1.43 -0.82", "Hf -2.02 2.42 -2.64", "O -3.62 -1.62 1.15", "O -0.97 3.85 1.15", "O -0.80 3.81 -1.38", "O 1.85 3.46 -1.37", "O 2.36 0.74 -3.41", "Hf -2.03 -2.60 -2.67", "O -0.97 -1.24 -3.96", "O -4.16 0.75 -0.85", "O 1.85 -1.61 3.69", "O 1.14 0.75 4.26", "O -2.90 0.73 -3.35"], "highest_saddle": ["Ni 0.00 0.00 0.00", "O 0.60 -1.40 1.01", "O -0.57 1.77 0.01", "O -0.87 -1.09 -1.71", "Hf 1.47 0.51 1.68", "Hf -1.94 0.65 -1.19", "O -2.30 -0.44 0.71", "Hf 0.95 -2.18 -1.07", "O 1.80 -0.47 -1.84", "O -0.19 1.57 -2.41", "Hf -1.39 -2.12 1.46", "O 2.29 1.96 0.25", "O -0.10 1.58 2.67", "O 3.08 -0.44 0.76", "Hf 0.88 2.91 -1.06", "O -0.34 -3.50 0.17", "O -0.85 -1.11 3.28", "Hf -1.41 2.96 1.47", "O -3.09 1.92 0.16", "Hf 3.51 0.58 -1.06", "Hf 1.23 0.58 -3.61", "O 2.45 1.94 -2.32", "O 2.34 -3.13 0.17", "O 1.83 -0.43 3.47", "O 0.37 3.94 0.75", "O -3.57 -0.41 -1.85", "O -0.15 -3.47 -2.35", "O -2.86 2.05 -2.41", "O 2.56 1.95 2.80", "O -2.97 -3.10 0.19", "O -2.77 1.94 2.70", "Hf -4.04 0.57 1.46", "Hf -1.72 0.59 3.96", "Hf -1.38 -2.08 -3.59", "O -0.85 3.96 -1.85", "O -0.18 -3.53 2.73", "O 0.36 -1.11 -4.31"]}, "warnings_in_any_run_including_those_set_aside": {"cutoff_below_recommended": "The cutoff of 420 eV is below the recommended 500 eV.", "changed_orbitals": "An atom's p, d or f electrons moved to other orbitals or atoms between two SCF runs.", "barrier_in_doubt": "The path is highest at an end point, so it has no barrier, to the accuracy of force_tolerance.", "neb_end_point": "The last end point is at least 1.047 eV higher than another geometry on the same side of the energy maximum, so the barrier from this end point is underestimated.", "lost_moment": "An atom or the cell lost its initial magnetic moment."}, "run_times": ["a first look at one charge, with several r²SCAN relaxations side by side, in our DFT code (97 atoms): 637 s on 16 vCPUs (AMD EPYC).", "a stretch of the search, which is many r²SCAN relaxations and elastic bands, in our DFT code, 3 runs (97 to 289 atoms): 1,942 to 6,721 s each on 16 vCPUs (AMD EPYC).", "r²SCAN single point, in our DFT code, 2 runs (97 atoms): 29 to 33 s each on 16 vCPUs (AMD EPYC).", "r²SCAN single point, at the higher cutoff and on the finer mesh, in our DFT code, 2 runs (289 atoms): 199 to 209 s each on 16 vCPUs (AMD EPYC).", "relaxations in r²SCAN and then in HSE06, in our DFT code (97 atoms): 149 s on 16 vCPUs (AMD EPYC).", "elastic bands in r²SCAN and then in HSE06, with their ends' relaxations, in our DFT code (97 atoms): 926 s on 16 vCPUs (AMD EPYC).", "HSE06 single point, in our DFT code (97 atoms): 118 s on 16 vCPUs (AMD EPYC).", "r²SCAN single points that test a closed shell against spin-polarised states, in our DFT code (289 atoms): 622 s on 16 vCPUs (AMD EPYC).", "r²SCAN and HSE06 single points that test a closed shell against spin-polarised states, in our DFT code, 2 runs (97 atoms): 430 to 801 s each on 16 vCPUs (AMD EPYC)."]}